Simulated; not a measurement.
{"fragment": "SiH2Br2", "formula": "SiH2Br2", "face": "HfSi(210)", "about": "Part of a network of reactions for the thermal atomic layer deposition of HfSi on itself. The slab was cut from the crystal at rev-vdW-DF2's lattice (a = 6.878, b = 3.778, c = 5.234 Å), and is 6.0 Å thick, with its lowest 42% of atoms held and Si outermost. In rev-vdW-DF2 it had the lowest surface energy of 39 endings of 9 low-index faces that aren't polar, each in its smallest cell, at chemical potentials midway between those of the film's equilibria with its two neighbouring solids. In rev-vdW-DF2's tests of this slab with Cl, CO and an adatom, a finer k-mesh than the energies' moved an energy of adsorption by up to 0.004 eV (0.2%), a wider cell (where the site was the same) by 0.009 eV (0.5%), and more held layers by 0.07 eV (4.1%), where the percentages are of those energies' mean size.", "method": "Plane-wave PAW DFT. rev-vdW-DF2 made the structures and vibrations, from starts that learned potentials proposed, and r²SCAN+rVV10, optB88-vdW and RPBE are single points on those structures. optB88-vdW is close kin to rev-vdW-DF2, so their agreement shows little, and RPBE has no dispersion, so it binds large fragments too weakly. A star marks what is adsorbed. Each fragment is alone in its cell on a clean face, where a film that grows is crowded and rough. Energies are electronic, with no zero-point energy unless they say so. The slab is Hf24Si24, with its lowest 20 atoms held, in a cell of 1.07 nm² by 22.5 Å, with a dipole correction. Its k-mesh is 2×2 shifted for structures and 3×3 for energies, which are extrapolated from a Gaussian smearing of 0.2 eV. Each energy had a search for lower electronic states. rev-vdW-DF2's also tested for a magnet, and the other methods have spin only where it found one. Free molecules and solids were relaxed in rev-vdW-DF2 too, in cells and meshes of their own, and each method has one cutoff for them and the slab. Atoms count as bonded within 1.22 times the sum of their covalent radii plus 0.1 Å, and hollows of different stacking aren't told apart. Wavenumbers are with the slab held still, so by the reduced mass the stretch of a bond to one of its atoms is too low, by up to about half where that atom is much the lighter.", "search": "The learned potential PET-MAD relaxed 112 starts, which were made by bringing the free molecule down onto the face, and as that could put its centre on the slab, 48 more that were docked. It then tried 64 changes to the lowest. Another learned potential relaxed 144 more starts. DFT relaxed 5 of the proposed structures.", "known_errors": ["Against 9 binding energies of H, O and small molecules on Ru, Rh and Ir, derived from measurements, the mean absolute error was 0.33 eV (29% of the mean size) in rev-vdW-DF2, 0.49 (43%) in r²SCAN+rVV10, 0.33 (29%) in optB88-vdW and 0.29 (25%) in RPBE. In rev-vdW-DF2, all of them were too strong. RPBE's error is mostly that of NH₃ and two alkanes, which it binds too weakly or not at all. In rev-vdW-DF2, 7 differences between them of over 0.2 eV (0.61 on average) were 25% off, and 100% had the right sign. So rev-vdW-DF2 missed our pass mark (0.2 eV and 25%, with differences under 50% off and 85% right in sign). Trends between faces are barely tested. No measured case had a halogen, a precursor or a large ligand, or was on Mo or a compound.", "A random 75 early fragments were searched again, about three times as hard and from another seed. In rev-vdW-DF2 that found a state over 0.1 eV lower (3% of a mean formation energy) in 6 of them, by at most 0.8 eV. The larger ones among them had had about 50 to 65 starts on PET-MAD, where later ones have 112."], "first_starts_that_became_something_else_on_PET-MAD": {"SiH2Br* + Br*": 29, "SiH2* + 2 Br*": 22, "SiHBr* + Br* + H*": 5, "SiHBr2* + H*": 2, "others": 1}, "adsorption_energy_eV": {"reaction": "SiH2Br2(g) → SiH2Br2*", "rev-vdW-DF2": -2.04, "r²SCAN+rVV10": -2.06, "optB88-vdW": -2.01, "RPBE": -0.88, "range": "1.18 eV, 68% of their mean size (0.05 eV without RPBE)", "signs": "agree"}, "formation_energy_eV": {"reaction": "2 HBr(g) + SiH4(g) → SiH2Br2* + 2 H2(g)", "rev-vdW-DF2": -3.56, "r²SCAN+rVV10": -3.66, "optB88-vdW": -3.57, "RPBE": -2.26, "range": "1.40 eV, 43% of their mean size (0.10 eV without RPBE)", "signs": "agree"}, "desorption": {"about": "Whole, by detailed balance with an ideal gas, assuming that every collision sticks with no barrier, on 15 sites a nm². It may react sooner. The adsorbate's atoms vibrate harmonically on a rigid slab, with imaginary modes and those under 50 cm⁻¹ raised to that, which understates the entropy of what is loosely bound.", "°C": [200, 300, 400], "rev-vdW-DF2_zero_point_change_on_adsorbing_eV": -0.02, "free_energy_of_adsorption_at_10_Pa_eV": {"rev-vdW-DF2": [-0.76, -0.5, -0.25], "r²SCAN+rVV10": [-0.78, -0.52, -0.27], "optB88-vdW": [-0.73, -0.47, -0.22], "RPBE": [0.4, 0.66, 0.91]}, "log10_rate_constant_per_s": {"rev-vdW-DF2": [-4.3, -0.7, 1.8], "r²SCAN+rVV10": [-4.6, -0.9, 1.7], "optB88-vdW": [-4.0, -0.4, 2.1], "RPBE": [8.0, 9.5, 10.5], "range": [12.6, 10.4, 8.8], "range_without_RPBE": [0.6, 0.5, 0.4]}}, "in_rev-vdW-DF2": {"bonded": "Br to 1 Hf (×2); Si to 2 Hf; H to 1 Hf", "bonds_to_the_slab_Å": {"Br1–Hf(s)": [2.89], "Si2–Hf(s)": [2.63, 2.98], "H3–Hf(s)": [1.96], "Br5–Hf(s)": [2.69]}, "own_bonds_Å": {"Br1–Si2": 2.48, "Si2–H3": 1.65, "Si2–H4": 1.49, "Si2–Br5": 2.61}, "bader_charge_e": -1.01, "bader_charges_e": {"Br1": -0.6, "Si2": 1.37, "H3": -0.61, "H4": -0.61, "Br5": -0.56}, "work_function_eV": {"clean": 4.4, "with_it": 4.67}, "d_band_centre_of_the_bonded_atoms_when_clean_eV": 1.4, "largest_move_of_a_slab_atom_Å": 0.22, "wavenumbers_cm-1": "36 51 72 75 98 135 195 219 293 550 623 743 1293 1419 2148", "poses_and_their_eV_above_it_on_the_structures_mesh": [["Br to 1 Hf (×2); Si to 2 Hf; H to 1 Hf", 0.0], ["Br to 1 Hf; Si to 2 Hf and 1 Si; H to 1 Hf (×2)", 0.21], ["Br to 1 Hf; Si to 1 Hf and 1 Si; H to 1 Hf; Br to 2 Hf", 0.61]], "structure_Å": "Br1 0.00 0.00 2.38; Si2 0.07 2.36 1.62; H3 1.58 2.10 1.02; H4 0.55 3.01 2.87; Br5 -2.34 2.99 2.40; Hf(s) 0.33 -1.12 -0.26; Hf(s) 0.97 2.13 -0.84; Hf(s) -2.00 3.45 -0.23"}, "doubts": ["Some of these results are doubtful; see the notes after them."], "notes_on_the_results": {"doubts": ["In DFT 1 of its 5 starts didn't stay whole, and the lowest of those became SiH2Br* + Br*, so this minimum may be a high and short-lived one, whose energy is no guide to how strongly the face binds it."]}, "run_times": ["a search for a fragment's poses with the learned potential PET-MAD (53 atoms): 645 s on 16 vCPUs (Intel Xeon).", "relaxations with a learned potential, and not DFT (53 atoms): 15 s on one shared H100.", "rev-vdW-DF2 relaxation of a slab, 6 runs (48 to 53 atoms): 69 to 183 s each on 16 vCPUs (AMD EPYC, Intel Xeon).", "rev-vdW-DF2 single point on a slab, with a search for lower electronic states, 3 runs (48 to 53 atoms): 25 to 248 s each on 16 vCPUs (AMD EPYC, Intel Xeon).", "r²SCAN+rVV10 single point on a slab, with a search for lower electronic states, 2 runs (48 to 53 atoms): 90 to 127 s each on 16 vCPUs (AMD EPYC, Intel Xeon).", "optB88-vdW single point on a slab, with a search for lower electronic states, 2 runs (48 to 53 atoms): 50 to 53 s each on 16 vCPUs (AMD EPYC, Intel Xeon).", "RPBE single point on a slab, with a search for lower electronic states, 2 runs (48 to 53 atoms): 24 to 77 s each on 16 vCPUs (AMD EPYC, Intel Xeon).", "rev-vdW-DF2 force constants of an adsorbate by finite differences in the DFT code (53 atoms): 394 s on 16 vCPUs (Intel Xeon)."]}